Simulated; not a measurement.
{"formula": "Sr2AlO3F", "space_group": "P4/nmm", "property": "band gap", "method": {"name": "HSE06, without phonons or spin–orbit coupling, but for the values that name the coupling", "program": "dft"}, "structure": {"origin_choice": 2, "cell": {"a": 3.725, "c": 13.21}, "sites": [["Sr", "2c", 0.25, 0.25, 0.1018], ["Sr", "2c", 0.25, 0.25, 0.3765], ["Al", "2c", 0.25, 0.25, 0.7743], ["O", "2c", 0.25, 0.25, 0.9117], ["O", "4f", 0.75, 0.25, 0.2513], ["F", "2c", 0.25, 0.25, 0.5686]], "relaxed_in": "r²SCAN", "starting_structure": "a calculated one, made by putting other elements into a structure from the Materials Project or the Crystallography Open Database and relaxing it with the learned potential PET-OMat"}, "values": {"band_gap_eV": 5.07, "gap_type": "indirect", "valence_top_at": "A", "conduction_bottom_at": "Γ", "least_direct_gap_eV": 5.92, "least_direct_gap_at": "Γ", "band_gap_with_spin_orbit_eV": 5.07}, "ground_state": {"method": "r²SCAN", "program": "dft", "energy_above_hull_meV_per_atom": 17, "band_gap_eV": 4.07, "magnetic_order": "none"}, "notes_on_the_results": {"notes": ["Spin–orbit coupling doesn't change the gap in r²SCAN on this structure, and so is taken not to change HSE06's."], "on_the_method": {"known_error": "In our tests on crystals other than halides to which it gave 4 to 6 eV, HSE06 missed 14 measured band gaps by 0.4 eV on average, nearly always too narrow, and 28 edges of absorption by as much, either way."}}, "run_times": {"this_property": ["HSE06 single point with band energies (14 atoms, 36 k-points, bands at 2 k-points): 13 s on 16 vCPUs (AMD EPYC).", "r²SCAN+SOC single point with band energies (14 atoms, 50 k-points, with a search for the band edges over many further k-points): 12 s on 16 vCPUs (AMD EPYC).", "Together these used 6.7 vCPU-minutes.", "Of these, the runs added for a study of the band edges with spin–orbit coupling (methods run: r²SCAN+SOC) used 3.2 vCPU-minutes.", "A calculation may also rest on runs that weren't added for it."]}}